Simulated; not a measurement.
{"series": "Ions by the loss of NHMe from Se(NHMe)X, in the gas", "what_changes": "the ligand X", "about": "These values are gathered from the members' own records, and the series may have further members that aren't given here. A pair of members is compared in the methods that have both. The methods disagree on it if two put it in opposite orders, each by more than any stated margin, and it's otherwise too close to tell if one is within that margin. Signs are counted likewise. A percentage is null where the mean size is within the margin. Agreement between methods doesn't show that they're right.", "quantities": [{"quantity": "the threshold at 0 K of dissociative attachment, with the electron on what is lost, in eV", "methods_and_checks": ["A threshold is the least energy that an electron has to bring for the parts at rest, with no barrier or resonance calculated, and a negative one means that the step gives out energy. Single points in PySCF, in a triple-zeta basis with diffuse functions (quadruple zeta for CCSD(T)), on ωB97X-D3(BJ) structures, with a shared spin–orbit shift and, unless the value is vertical, zero-point energy. A member may never have been made. Each ion has the lowest form that any start reached. Other isomers weren't searched for, and may lie lower. Thresholds of attachment aren't checked against measurements."], "members": [{"member": "e⁻ + SeH(NHMe) → SeH + NHMe⁻ (X = H)", "ωB97M-V": 1.77, "PBE0-D3(BJ)": 1.87, "r²SCAN-D4": 1.76, "B2GP-PLYP-D3(BJ)": 1.79, "CCSD(T)": 1.76}, {"member": "e⁻ + SeMe(NHMe) → SeMe + NHMe⁻ (X = Me)", "ωB97M-V": 1.79, "PBE0-D3(BJ)": 1.89, "r²SCAN-D4": 1.78, "B2GP-PLYP-D3(BJ)": 1.82, "CCSD(T)": 1.81}, {"member": "e⁻ + SeCl(NHMe) → SeCl + NHMe⁻ (X = Cl)", "ωB97M-V": 2.07, "PBE0-D3(BJ)": 2.18, "r²SCAN-D4": 2.11, "B2GP-PLYP-D3(BJ)": 2.12, "CCSD(T)": 2.08}, {"member": "e⁻ + Se(NHMe)2 → Se(NHMe) + NHMe⁻ (X = NHMe, methylamido)", "ωB97M-V": 1.69, "PBE0-D3(BJ)": 1.74, "r²SCAN-D4": 1.63, "B2GP-PLYP-D3(BJ)": 1.69, "CCSD(T)": 1.73}, {"member": "e⁻ + Se(NHMe)(NEtMe) → Se(NEtMe) + NHMe⁻ (X = NEtMe, ethylmethylamido)", "ωB97M-V": 1.61, "PBE0-D3(BJ)": 1.65, "r²SCAN-D4": 1.51, "B2GP-PLYP-D3(BJ)": 1.59, "CCSD(T)": 1.63}], "agreement": {"margin": 0.05, "all methods": {"on_each_member's_sign": {"agree": 5, "disagree": 0}, "on_each_pair's_order": {"agree": 8, "disagree": 0, "too_close_to_tell": 2}}, "PBE0-D3(BJ) against ωB97M-V": {"on_each_member's_sign": {"agree": 5, "disagree": 0}, "on_each_pair's_order": {"agree": 9, "disagree": 0, "too_close_to_tell": 1}, "mean_difference": 0.08, "mean_absolute_difference_as_percent_of_the_mean_size": 4.5, "mean_absolute_difference_in_changes_between_members_as_percent_of_their_mean_size": 18.6}, "r²SCAN-D4 against ωB97M-V": {"on_each_member's_sign": {"agree": 5, "disagree": 0}, "on_each_pair's_order": {"agree": 9, "disagree": 0, "too_close_to_tell": 1}, "mean_difference": -0.028, "mean_absolute_difference_as_percent_of_the_mean_size": 2.5, "mean_absolute_difference_in_changes_between_members_as_percent_of_their_mean_size": 32.4}, "B2GP-PLYP-D3(BJ) against ωB97M-V": {"on_each_member's_sign": {"agree": 5, "disagree": 0}, "on_each_pair's_order": {"agree": 9, "disagree": 0, "too_close_to_tell": 1}, "mean_difference": 0.016, "mean_absolute_difference_as_percent_of_the_mean_size": 1.3, "mean_absolute_difference_in_changes_between_members_as_percent_of_their_mean_size": 16.7}, "CCSD(T) against ωB97M-V": {"on_each_member's_sign": {"agree": 5, "disagree": 0}, "on_each_pair's_order": {"agree": 8, "disagree": 0, "too_close_to_tell": 2}, "mean_difference": 0.016, "mean_absolute_difference_as_percent_of_the_mean_size": 1.1, "mean_absolute_difference_in_changes_between_members_as_percent_of_their_mean_size": 10.8}}}, {"quantity": "the threshold at 0 K of dissociative ionisation, in eV", "methods_and_checks": ["A threshold is the least energy that an electron has to bring for the parts at rest, with no barrier or resonance calculated, and a negative one means that the step gives out energy. Single points in PySCF, in a triple-zeta basis with diffuse functions (quadruple zeta for CCSD(T)), on ωB97X-D3(BJ) structures, with a shared spin–orbit shift and, unless the value is vertical, zero-point energy. A member may never have been made. Each ion has the lowest form that any start reached. Other isomers weren't searched for, and may lie lower. The check that follows covers only the members that are marked as within it. On 16 measured thresholds of dissociative ionisation (of halomethanes, three hydrides and three carbonyls), ωB97M-V is off by a mean of 0.25 eV (2.1%), which passes the limit of 3% that was set beforehand, as do its trends."], "members": [{"member": "e⁻ + SeH(NHMe) → SeH⁺ + NHMe + 2 e⁻ (X = H)", "ωB97M-V": 11.93, "PBE0-D3(BJ)": 11.93, "r²SCAN-D4": 11.83, "B2GP-PLYP-D3(BJ)": 11.87, "CCSD(T)": 11.95}, {"member": "e⁻ + SeMe(NHMe) → SeMe⁺ + NHMe + 2 e⁻ (X = Me)", "ωB97M-V": 11.03, "PBE0-D3(BJ)": 10.96, "r²SCAN-D4": 10.84, "B2GP-PLYP-D3(BJ)": 10.99, "CCSD(T)": 11.11}, {"member": "e⁻ + SeCl(NHMe) → SeCl⁺ + NHMe + 2 e⁻ (X = Cl)", "ωB97M-V": 11.79, "PBE0-D3(BJ)": 11.73, "r²SCAN-D4": 11.6, "B2GP-PLYP-D3(BJ)": 11.76, "CCSD(T)": 11.85}, {"member": "e⁻ + Se(NHMe)2 → Se(NHMe)⁺ + NHMe + 2 e⁻ (X = NHMe, methylamido)", "ωB97M-V": 10.18, "PBE0-D3(BJ)": 10.18, "r²SCAN-D4": 10.01, "B2GP-PLYP-D3(BJ)": 10.08, "CCSD(T)": 10.12}, {"member": "e⁻ + Se(NHMe)(NEtMe) → Se(NEtMe)⁺ + NHMe + 2 e⁻ (X = NEtMe, ethylmethylamido)", "ωB97M-V": 9.61, "PBE0-D3(BJ)": 9.56, "r²SCAN-D4": 9.37, "B2GP-PLYP-D3(BJ)": 9.47, "CCSD(T)": 9.54}], "agreement": {"margin": 0.05, "all methods": {"on_each_member's_sign": {"agree": 5, "disagree": 0}, "on_each_pair's_order": {"agree": 10, "disagree": 0}}, "PBE0-D3(BJ) against ωB97M-V": {"on_each_member's_sign": {"agree": 5, "disagree": 0}, "on_each_pair's_order": {"agree": 10, "disagree": 0}, "mean_difference": -0.036, "mean_absolute_difference_as_percent_of_the_mean_size": 0.3, "mean_absolute_difference_in_changes_between_members_as_percent_of_their_mean_size": 3.2}, "r²SCAN-D4 against ωB97M-V": {"on_each_member's_sign": {"agree": 5, "disagree": 0}, "on_each_pair's_order": {"agree": 10, "disagree": 0}, "mean_difference": -0.178, "mean_absolute_difference_as_percent_of_the_mean_size": 1.6, "mean_absolute_difference_in_changes_between_members_as_percent_of_their_mean_size": 4.8}, "B2GP-PLYP-D3(BJ) against ωB97M-V": {"on_each_member's_sign": {"agree": 5, "disagree": 0}, "on_each_pair's_order": {"agree": 10, "disagree": 0}, "mean_difference": -0.074, "mean_absolute_difference_as_percent_of_the_mean_size": 0.7, "mean_absolute_difference_in_changes_between_members_as_percent_of_their_mean_size": 4.5}, "CCSD(T) against ωB97M-V": {"on_each_member's_sign": {"agree": 5, "disagree": 0}, "on_each_pair's_order": {"agree": 10, "disagree": 0}, "mean_difference": 0.006, "mean_absolute_difference_as_percent_of_the_mean_size": 0.5, "mean_absolute_difference_in_changes_between_members_as_percent_of_their_mean_size": 6.7}}}, {"quantity": "the threshold at 0 K of dissociative attachment, with the electron on what remains, in eV", "methods_and_checks": ["A threshold is the least energy that an electron has to bring for the parts at rest, with no barrier or resonance calculated, and a negative one means that the step gives out energy. Single points in PySCF, in a triple-zeta basis with diffuse functions (quadruple zeta for CCSD(T)), on ωB97X-D3(BJ) structures, with a shared spin–orbit shift and, unless the value is vertical, zero-point energy. A member may never have been made. Each ion has the lowest form that any start reached. Other isomers weren't searched for, and may lie lower. Thresholds of attachment aren't checked against measurements."], "members": [{"member": "e⁻ + SeH(NHMe) → SeH⁻ + NHMe (X = H)", "ωB97M-V": 0.08, "PBE0-D3(BJ)": 0.06, "r²SCAN-D4": -0.1, "B2GP-PLYP-D3(BJ)": 0.09, "CCSD(T)": 0.07}, {"member": "e⁻ + SeMe(NHMe) → SeMe⁻ + NHMe (X = Me)", "ωB97M-V": 0.53, "PBE0-D3(BJ)": 0.52, "r²SCAN-D4": 0.37, "B2GP-PLYP-D3(BJ)": 0.53, "CCSD(T)": 0.52}, {"member": "e⁻ + SeCl(NHMe) → SeCl⁻ + NHMe (X = Cl)", "ωB97M-V": 0.06, "PBE0-D3(BJ)": 0.11, "r²SCAN-D4": 0.03, "B2GP-PLYP-D3(BJ)": 0.11, "CCSD(T)": 0.08}, {"member": "e⁻ + Se(NHMe)2 → Se(NHMe)⁻ + NHMe (X = NHMe, methylamido)", "ωB97M-V": 0.75, "PBE0-D3(BJ)": 0.75, "r²SCAN-D4": 0.6, "B2GP-PLYP-D3(BJ)": 0.75, "CCSD(T)": 0.74}, {"member": "e⁻ + Se(NHMe)(NEtMe) → Se(NEtMe)⁻ + NHMe (X = NEtMe, ethylmethylamido)", "ωB97M-V": 0.55, "PBE0-D3(BJ)": 0.56, "r²SCAN-D4": 0.39, "B2GP-PLYP-D3(BJ)": 0.56, "CCSD(T)": 0.53}], "agreement": {"margin": 0.05, "all methods": {"on_each_member's_sign": {"agree": 3, "disagree": 1, "too_close_to_tell": 1}, "on_each_pair's_order": {"agree": 8, "disagree": 0, "too_close_to_tell": 2}}, "PBE0-D3(BJ) against ωB97M-V": {"on_each_member's_sign": {"agree": 5, "disagree": 0}, "on_each_pair's_order": {"agree": 8, "disagree": 0, "too_close_to_tell": 2}, "mean_difference": 0.006, "mean_absolute_difference_as_percent_of_the_mean_size": 4.6, "mean_absolute_difference_in_changes_between_members_as_percent_of_their_mean_size": 8.6}, "r²SCAN-D4 against ωB97M-V": {"on_each_member's_sign": {"agree": 3, "disagree": 1, "too_close_to_tell": 1}, "on_each_pair's_order": {"agree": 8, "disagree": 0, "too_close_to_tell": 2}, "mean_difference": -0.136, "mean_absolute_difference_as_percent_of_the_mean_size": 34.5, "mean_absolute_difference_in_changes_between_members_as_percent_of_their_mean_size": 16.8}, "B2GP-PLYP-D3(BJ) against ωB97M-V": {"on_each_member's_sign": {"agree": 5, "disagree": 0}, "on_each_pair's_order": {"agree": 8, "disagree": 0, "too_close_to_tell": 2}, "mean_difference": 0.014, "mean_absolute_difference_as_percent_of_the_mean_size": 3.6, "mean_absolute_difference_in_changes_between_members_as_percent_of_their_mean_size": 5.9}, "CCSD(T) against ωB97M-V": {"on_each_member's_sign": {"agree": 5, "disagree": 0}, "on_each_pair's_order": {"agree": 8, "disagree": 0, "too_close_to_tell": 2}, "mean_difference": -0.006, "mean_absolute_difference_as_percent_of_the_mean_size": 3.6, "mean_absolute_difference_in_changes_between_members_as_percent_of_their_mean_size": 4.3}}}]}